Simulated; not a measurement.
{"material": "MoSi₂N₄ on Mo₀.₅W₀.₅Se₂", "family": "stacked monolayers of unlike semiconductors", "design": {"first": "Mo0.5W0.5Se2", "second": "MoSi2N4"}, "what": "The band offsets of one monolayer on another. The barrier for an electron is the second sheet's conduction edge less the first's, and for a hole the first's valence edge less the second's. Where a sheet's two faces are of different elements, the one named last faces the other sheet. A polar sheet's free structure may be given either way up. No sheet's stability was tested. Structures are Cartesian, in Å.", "method": "Each free sheet is relaxed in r²SCAN+rVV10 within its structure type, after a rough relaxation in PBEsol. Its band edges against the vacuum are HSE06's, with r²SCAN's shift by spin–orbit coupling. A slightly strained common cell, relaxed in r²SCAN+rVV10, adds the dipole that joining makes. It stands for a twisted or incommensurate stack, on which the spacing and binding depend. The sheets' mixing of states and screening of each other are left out, as are excitons, and an alloy is one ordered cell. All is in VASP, without spin polarisation.", "check_against_measurements": {"summary": "No barrier for electrons was scored against a measurement in this family. Five between dichalcogenides of Mo, W or Pt were missed by 0.07 eV on average (Baranowski 2017, Li 2021, Catanzaro 2023, Zhao 2024, Zhang 2025). The one that was found for another sheet, from MoS₂ into BN, is converted from two measurements for holes that disagree (Xing 2020, Huberich 2026), and the calculation is 1.3 eV under their mean. The barrier for holes failed its check, mostly through doubtful measurements that it missed by up to 2.8 eV, as from WSe₂ into SnS₂ (Zribi 2019). It was 0.4 to 0.5 eV too small into BN from three dichalcogenides (Ulstrup 2019, Sushko 2020, Magorrian 2022), and 0.4 too large from MoSe₂ into PbI₂ (Xiao 2020). From WS₂ into GaS it is 0.97 eV, against 0.58 for stoichiometric GaS and 0.92 for a sulphur-poor film (Lu 2021). The least change below is a guess from those misses. No binding energy was checked.", "properties": {"barrier for electrons": {"bar": "unchecked", "least_change_taken_as_resolved": "0.6 eV"}}, "failed": {"barrier for holes": "an error in a change of 1.12 eV, against a bar of 0.35 and 1.07 for predicting no change, mostly through three doubtful measurements among nine"}}, "caution": "Some of these results are doubtful; see the notes after them.", "first": {"name": "Mo0.5W0.5Se2", "formula": "MoWSe4", "structure_type": "trigonal prisms, with the metals ordered in a 2×2 cell", "edges_against_the_facing_vacuum_eV": {"r2SCAN": {"valence": -5.431, "conduction": -3.841}, "HSE06": {"valence": -5.625, "conduction": -3.689}, "HSE06_with_spin_orbit_shift": {"valence": -5.459, "conduction": -3.7}}, "edges_in_this_cell's_zone": ["K", "K"], "gap_eV": 1.759, "least_direct_gap_eV": 1.759, "vacuum_rise_from_far_to_facing_side_eV": -0.0, "before_relaxing": {"symbols": ["Se", "Mo", "Se", "Se", "Mo", "Se", "Se", "W", "Se", "Se", "W", "Se"], "cell": [[6.7072, 0.0, 0.0], [-3.3536, 5.808606, 0.0], [0.0, 0.0, 17.349461]], "positions": [[-0.0, 1.936202, 7.0], [0.0, 0.0, 8.674731], [-0.0, 1.936202, 10.349461], [-1.6768, 4.840505, 7.0], [-1.6768, 2.904303, 8.674731], [-1.6768, 4.840505, 10.349461], [3.3536, 1.936202, 7.0], [3.3536, 0.0, 8.674731], [3.3536, 1.936202, 10.349461], [1.6768, 4.840505, 7.0], [1.6768, 2.904303, 8.674731], [1.6768, 4.840505, 10.349461]]}, "relaxed": {"symbols": ["Se", "Mo", "Se", "Se", "Mo", "Se", "Se", "W", "Se", "Se", "W", "Se"], "cell": [[6.614551, 0.000337, 0.0], [-3.306984, 5.727864, 0.0], [0.0, 0.0, 17.327171]], "positions": [[0.001063, 1.909902, 7.0], [0.004813, 0.002779, 8.663585], [0.001063, 1.909902, 10.327171], [-1.652429, 4.773834, 7.0], [-1.648679, 2.866711, 8.663585], [-1.652429, 4.773834, 10.327171], [3.306635, 1.909087, 7.002465], [-0.004978, 5.72499, 8.663585], [3.306635, 1.909087, 10.324706], [1.653143, 4.773019, 7.002465], [1.648514, 2.861058, 8.663585], [1.653143, 4.773019, 10.324706]]}}, "second": {"name": "MoSi2N4", "formula": "MoSi2N4", "structure_type": "seven planes, like MoSi₂N₄", "edges_against_the_facing_vacuum_eV": {"r2SCAN": {"valence": -5.444, "conduction": -3.516}, "HSE06": {"valence": -5.892, "conduction": -3.493}, "HSE06_with_spin_orbit_shift": {"valence": -5.893, "conduction": -3.497}}, "edges_in_this_cell's_zone": ["Γ", "K"], "gap_eV": 2.396, "least_direct_gap_eV": 2.538, "vacuum_rise_from_far_to_facing_side_eV": -0.0, "before_relaxing": {"symbols": ["N", "Si", "N", "Mo", "N", "Si", "N"], "cell": [[2.9484, 0.0, 0.0], [-1.4742, 2.553389, 0.0], [0.0, 0.0, 21.283563]], "positions": [[1.4742, 0.85113, 7.0], [0.0, 1.70226, 7.643982], [0.0, 1.70226, 9.463982], [0.0, 0.0, 10.641782], [0.0, 1.70226, 11.819581], [0.0, 1.70226, 13.639581], [1.4742, 0.85113, 14.283563]]}, "relaxed": {"symbols": ["N", "Si", "N", "Mo", "N", "Si", "N"], "cell": [[2.891217, 0.0, 0.0], [-1.445609, 2.503867, 0.0], [0.0, 0.0, 20.957404]], "positions": [[1.445609, 0.834622, 7.0], [0.0, 1.669245, 7.495911], [0.0, 1.669245, 9.231317], [0.0, -0.0, 10.478702], [0.0, 1.669245, 11.726088], [0.0, 1.669245, 13.461494], [1.445609, 0.834622, 13.957404]]}}, "alignment": "type I, with both carriers lowest in Mo₀.₅W₀.₅Se₂", "barriers_from_first_into_second_eV": {"electron": 0.064, "hole": 0.572}, "stack": {"principal_strains": [[0.0048, 0.0047], [-0.0046, -0.0047]], "spacing_A": 3.397, "rigid_binding_meV_per_A2": 19.06, "rise_of_second_sheet_by_the_dipole_eV": -0.139, "before_relaxing": {"symbols": ["Se", "Mo", "Se", "Se", "Mo", "Se", "Se", "W", "Se", "Se", "W", "Se", "Se", "Mo", "Se", "Se", "Mo", "Se", "Se", "W", "Se", "Se", "W", "Se", "Se", "Mo", "Se", "Se", "Mo", "Se", "Se", "W", "Se", "Se", "W", "Se", "N", "Si", "N", "Mo", "N", "Si", "N", "N", "Si", "N", "Mo", "N", "Si", "N", "N", "Si", "N", "Mo", "N", "Si", "N", "N", "Si", "N", "Mo", "N", "Si", "N", "N", "Si", "N", "Mo", "N", "Si", "N", "N", "Si", "N", "Mo", "N", "Si", "N", "N", "Si", "N", "Mo", "N", "Si", "N", "N", "Si", "N", "Mo", "N", "Si", "N", "N", "Si", "N", "Mo", "N", "Si", "N", "N", "Si", "N", "Mo", "N", "Si", "N", "N", "Si", "N", "Mo", "N", "Si", "N", "N", "Si", "N", "Mo", "N", "Si", "N", "N", "Si", "N", "Mo", "N", "Si", "N", "N", "Si", "N", "Mo", "N", "Si", "N", "N", "Si", "N", "Mo", "N", "Si", "N", "N", "Si", "N", "Mo", "N", "Si", "N"], "cell": [[11.510595, 0.0, 0.0], [5.754796, 9.968757, 0.0], [0.0, 0.0, 27.416575]], "positions": [[7.673789, 9.967787, 7.0], [5.757588, 9.963922, 8.663585], [7.673789, 9.967787, 10.327171], [4.796558, 1.660489, 7.0], [2.880357, 1.656624, 8.663585], [4.796558, 1.660489, 10.327171], [7.672968, 6.646579, 7.002465], [5.75224, 0.005294, 8.663585], [7.672968, 6.646579, 10.324706], [10.550533, 8.308039, 7.002465], [8.629471, 8.312592, 8.663585], [10.550533, 8.308039, 10.324706], [7.674123, 3.321949, 7.0], [5.757922, 3.318083, 8.663585], [7.674123, 3.321949, 10.327171], [10.551688, 4.983408, 7.0], [8.635488, 4.979543, 8.663585], [10.551688, 4.983408, 10.327171], [7.673302, 0.000741, 7.002465], [11.507371, 3.328213, 8.663585], [7.673302, 0.000741, 10.324706], [10.550867, 1.662201, 7.002465], [8.629806, 1.666754, 8.663585], [10.550867, 1.662201, 10.324706], [13.429253, 6.644868, 7.0], [11.513053, 6.641003, 8.663585], [13.429253, 6.644868, 10.327171], [4.796224, 8.306327, 7.0], [14.390618, 8.302462, 8.663585], [4.796224, 8.306327, 10.327171], [13.428432, 3.32366, 7.002465], [5.751906, 6.651132, 8.663585], [13.428432, 3.32366, 10.324706], [4.795403, 4.98512, 7.002465], [14.384936, 4.989673, 8.663585], [4.795403, 4.98512, 10.324706], [4.62618, 5.985108, 20.416575], [6.064963, 6.815838, 19.920664], [6.064963, 6.815838, 18.185258], [4.626097, 7.646568, 16.937873], [6.064963, 6.815838, 15.690487], [6.064963, 6.815838, 13.955081], [4.62618, 5.985108, 13.459171], [7.503829, 5.985108, 20.416575], [8.942612, 6.815838, 19.920664], [8.942612, 6.815838, 18.185258], [7.503746, 7.646568, 16.937873], [8.942612, 6.815838, 15.690487], [8.942612, 6.815838, 13.955081], [7.503829, 5.985108, 13.459171], [10.381477, 5.985108, 20.416575], [11.820261, 6.815838, 19.920664], [11.820261, 6.815838, 18.185258], [10.381394, 7.646568, 16.937873], [11.820261, 6.815838, 15.690487], [11.820261, 6.815838, 13.955081], [10.381477, 5.985108, 13.459171], [13.259126, 5.985108, 20.416575], [14.697909, 6.815838, 19.920664], [14.697909, 6.815838, 18.185258], [13.259043, 7.646568, 16.937873], [14.697909, 6.815838, 15.690487], [14.697909, 6.815838, 13.955081], [13.259126, 5.985108, 13.459171], [3.187481, 3.492919, 20.416575], [4.626264, 4.323648, 19.920664], [4.626264, 4.323648, 18.185258], [3.187398, 5.154379, 16.937873], [4.626264, 4.323648, 15.690487], [4.626264, 4.323648, 13.955081], [3.187481, 3.492919, 13.459171], [6.06513, 3.492919, 20.416575], [7.503913, 4.323648, 19.920664], [7.503913, 4.323648, 18.185258], [6.065047, 5.154379, 16.937873], [7.503913, 4.323648, 15.690487], [7.503913, 4.323648, 13.955081], [6.06513, 3.492919, 13.459171], [8.942778, 3.492919, 20.416575], [10.381562, 4.323648, 19.920664], [10.381562, 4.323648, 18.185258], [8.942695, 5.154379, 16.937873], [10.381562, 4.323648, 15.690487], [10.381562, 4.323648, 13.955081], [8.942778, 3.492919, 13.459171], [11.820427, 3.492919, 20.416575], [13.25921, 4.323648, 19.920664], [13.25921, 4.323648, 18.185258], [11.820344, 5.154379, 16.937873], [13.25921, 4.323648, 15.690487], [13.25921, 4.323648, 13.955081], [11.820427, 3.492919, 13.459171], [1.748782, 1.000729, 20.416575], [3.187565, 1.831459, 19.920664], [3.187565, 1.831459, 18.185258], [1.748699, 2.662189, 16.937873], [3.187565, 1.831459, 15.690487], [3.187565, 1.831459, 13.955081], [1.748782, 1.000729, 13.459171], [4.626431, 1.000729, 20.416575], [6.065214, 1.831459, 19.920664], [6.065214, 1.831459, 18.185258], [4.626348, 2.662189, 16.937873], [6.065214, 1.831459, 15.690487], [6.065214, 1.831459, 13.955081], [4.626431, 1.000729, 13.459171], [7.504079, 1.000729, 20.416575], [8.942863, 1.831459, 19.920664], [8.942863, 1.831459, 18.185258], [7.503996, 2.662189, 16.937873], [8.942863, 1.831459, 15.690487], [8.942863, 1.831459, 13.955081], [7.504079, 1.000729, 13.459171], [10.381728, 1.000729, 20.416575], [11.820511, 1.831459, 19.920664], [11.820511, 1.831459, 18.185258], [10.381645, 2.662189, 16.937873], [11.820511, 1.831459, 15.690487], [11.820511, 1.831459, 13.955081], [10.381728, 1.000729, 13.459171], [6.064879, 8.477297, 20.416575], [7.503662, 9.308027, 19.920664], [7.503662, 9.308027, 18.185258], [0.31, 0.17, 16.937873], [7.503662, 9.308027, 15.690487], [7.503662, 9.308027, 13.955081], [6.064879, 8.477297, 13.459171], [8.942528, 8.477297, 20.416575], [10.381311, 9.308027, 19.920664], [10.381311, 9.308027, 18.185258], [3.187649, 0.17, 16.937873], [10.381311, 9.308027, 15.690487], [10.381311, 9.308027, 13.955081], [8.942528, 8.477297, 13.459171], [11.820176, 8.477297, 20.416575], [13.25896, 9.308027, 19.920664], [13.25896, 9.308027, 18.185258], [6.065297, 0.17, 16.937873], [13.25896, 9.308027, 15.690487], [13.25896, 9.308027, 13.955081], [11.820176, 8.477297, 13.459171], [14.697825, 8.477297, 20.416575], [16.136608, 9.308027, 19.920664], [16.136608, 9.308027, 18.185258], [8.942946, 0.17, 16.937873], [16.136608, 9.308027, 15.690487], [16.136608, 9.308027, 13.955081], [14.697825, 8.477297, 13.459171]]}, "relaxed": {"symbols": ["Se", "Mo", "Se", "Se", "Mo", "Se", "Se", "W", "Se", "Se", "W", "Se", "Se", "Mo", "Se", "Se", "Mo", "Se", "Se", "W", "Se", "Se", "W", "Se", "Se", "Mo", "Se", "Se", "Mo", "Se", "Se", "W", "Se", "Se", "W", "Se", "N", "Si", "N", "Mo", "N", "Si", "N", "N", "Si", "N", "Mo", "N", "Si", "N", "N", "Si", "N", "Mo", "N", "Si", "N", "N", "Si", "N", "Mo", "N", "Si", "N", "N", "Si", "N", "Mo", "N", "Si", "N", "N", "Si", "N", "Mo", "N", "Si", "N", "N", "Si", "N", "Mo", "N", "Si", "N", "N", "Si", "N", "Mo", "N", "Si", "N", "N", "Si", "N", "Mo", "N", "Si", "N", "N", "Si", "N", "Mo", "N", "Si", "N", "N", "Si", "N", "Mo", "N", "Si", "N", "N", "Si", "N", "Mo", "N", "Si", "N", "N", "Si", "N", "Mo", "N", "Si", "N", "N", "Si", "N", "Mo", "N", "Si", "N", "N", "Si", "N", "Mo", "N", "Si", "N", "N", "Si", "N", "Mo", "N", "Si", "N"], "cell": [[11.510595, 0.0, 0.0], [5.754796, 9.968757, 0.0], [0.0, 0.0, 27.676969]], "positions": [[7.673121, 9.967772, 7.000163], [5.757152, 9.9634, 8.659317], [7.674199, 9.964352, 10.317643], [4.795856, 1.659892, 7.0], [2.879903, 1.656355, 8.65952], [4.797696, 1.663296, 10.316195], [7.672035, 6.646537, 7.002372], [5.751647, 0.005234, 8.658536], [7.673655, 6.64988, 10.313547], [10.550223, 8.308259, 7.002621], [8.629023, 8.312691, 8.656315], [10.547624, 8.308357, 10.315591], [7.67404, 3.321539, 7.000208], [5.757678, 3.317829, 8.65701], [7.671473, 3.321577, 10.318385], [10.551021, 4.983394, 7.000162], [8.635052, 4.979023, 8.659317], [10.552098, 4.979974, 10.317644], [7.672442, 0.001301, 7.002561], [11.506926, 3.328311, 8.656312], [7.673454, -0.002175, 10.31471], [10.549935, 1.662158, 7.002372], [8.629132, 1.66687, 8.658662], [10.551555, 1.6655, 10.313547], [13.428552, 6.64427, 7.000001], [11.5126, 6.640734, 8.65952], [13.430392, 6.647675, 10.316194], [4.796142, 8.305919, 7.00021], [14.390373, 8.302208, 8.657009], [4.793574, 8.305956, 10.318383], [13.428122, 3.323881, 7.002621], [5.751231, 6.651252, 8.658662], [13.425524, 3.323978, 10.31559], [4.794541, 4.98568, 7.002561], [14.384341, 4.989613, 8.658535], [4.795554, 4.982204, 10.314711], [4.626503, 5.985401, 20.676862], [6.065556, 6.816261, 20.176972], [6.064889, 6.815595, 18.443662], [4.625859, 7.646299, 17.193861], [6.064924, 6.815831, 15.944382], [6.065673, 6.816233, 14.211847], [4.626124, 5.987312, 13.71353], [7.504155, 5.985402, 20.676751], [8.943219, 6.816262, 20.176967], [8.94251, 6.815586, 18.443645], [7.503513, 7.646478, 17.193726], [8.942331, 6.815873, 15.944169], [8.942427, 6.816192, 14.211545], [7.503632, 5.983242, 13.71604], [10.381803, 5.985402, 20.676856], [11.820855, 6.816262, 20.176974], [11.820198, 6.815601, 18.443669], [10.381159, 7.6463, 17.193879], [11.820204, 6.815829, 15.944412], [11.820961, 6.816243, 14.211898], [10.381396, 5.987369, 13.71356], [13.259453, 5.985401, 20.676752], [14.698517, 6.816261, 20.176965], [14.697807, 6.815585, 18.443636], [13.258816, 7.646465, 17.193731], [14.697639, 6.815877, 15.94411], [14.69773, 6.816211, 14.211418], [13.258824, 5.983291, 13.716147], [3.187807, 3.493216, 20.676935], [4.626864, 4.324065, 20.176973], [4.626176, 4.323461, 18.443593], [3.187167, 5.15416, 17.193557], [4.626343, 4.323665, 15.943482], [4.626989, 4.324604, 14.210242], [3.189022, 3.492844, 13.711737], [6.065458, 3.493215, 20.676932], [7.504516, 4.324054, 20.176966], [7.503841, 4.323429, 18.443617], [6.064883, 5.15416, 17.193621], [7.503881, 4.322612, 15.943936], [7.504407, 4.322418, 14.210993], [6.064622, 3.492716, 13.710354], [8.943105, 3.493214, 20.676952], [10.382163, 4.324064, 20.176978], [10.381473, 4.32346, 18.443593], [8.942472, 5.154147, 17.193556], [10.381658, 4.323671, 15.943419], [10.382327, 4.324628, 14.210092], [8.94439, 3.492858, 13.711904], [11.820752, 3.493213, 20.676969], [13.25981, 4.324053, 20.176968], [13.259137, 4.32343, 18.443617], [11.820174, 5.154158, 17.193618], [13.259188, 4.32261, 15.943933], [13.259708, 4.322403, 14.210984], [11.819964, 3.492647, 13.710383], [1.749107, 1.001024, 20.676855], [3.188159, 1.831883, 20.176974], [3.187502, 1.831223, 18.443669], [1.748465, 2.661923, 17.19388], [3.187509, 1.83145, 15.944411], [3.188265, 1.831864, 14.211897], [1.748702, 1.00299, 13.713563], [4.626758, 1.001023, 20.676752], [6.065821, 1.831882, 20.176965], [6.065112, 1.831206, 18.443636], [4.62612, 2.662087, 17.193731], [6.064944, 1.831498, 15.944109], [6.065033, 1.831832, 14.211419], [4.626128, 0.998913, 13.716149], [7.504403, 1.001022, 20.676863], [8.943456, 1.831882, 20.176973], [8.942789, 1.831216, 18.443663], [7.503758, 2.661921, 17.193861], [8.942823, 1.831454, 15.944384], [8.943573, 1.831854, 14.211848], [7.504024, 1.002933, 13.71353], [10.382054, 1.001023, 20.676749], [11.821118, 1.831883, 20.176968], [11.82041, 1.831207, 18.443645], [10.381412, 2.662101, 17.193726], [11.82023, 1.831494, 15.944169], [11.820327, 1.831814, 14.211543], [10.381532, 0.998863, 13.71604], [6.065205, 8.477594, 20.676951], [7.504263, 9.308443, 20.176977], [7.503575, 9.307839, 18.443593], [0.309776, 0.169768, 17.193556], [7.503756, 9.30805, 15.943418], [7.504425, 9.309007, 14.210091], [6.066491, 8.477237, 13.711904], [8.942853, 8.477592, 20.676969], [10.381911, 9.308432, 20.176969], [10.381238, 9.30781, 18.443617], [3.187479, 0.169778, 17.193618], [10.381289, 9.306988, 15.943932], [10.381809, 9.306783, 14.210985], [8.942064, 8.477026, 13.710379], [11.820503, 8.477594, 20.676935], [13.259559, 9.308443, 20.176973], [13.258871, 9.30784, 18.443593], [6.065068, 0.169781, 17.193557], [13.259038, 9.308043, 15.943483], [13.259685, 9.308982, 14.210241], [11.821717, 8.477224, 13.711737], [14.698153, 8.477594, 20.67693], [16.13721, 9.308433, 20.176966], [16.136536, 9.307808, 18.443618], [8.942781, 0.169782, 17.19362], [16.136577, 9.30699, 15.943935], [16.137103, 9.306795, 14.210993], [14.697318, 8.477094, 13.710355]]}}, "notes_on_the_results": {"warnings": ["One barrier is too near zero for this method to settle the type of alignment."]}, "run_times": ["r²SCAN+rVV10 relaxation of a free sheet in VASP, on 5×5 k-points (12 atoms): 2,702 s on 16 vCPUs (Intel Xeon).", "r²SCAN and HSE06 bands of a free sheet in VASP, on 6×6 k-points (12 atoms): 463 s on 60 vCPUs (Intel Xeon).", "r²SCAN bands of a free sheet with spin–orbit coupling in VASP, on 6×6 k-points (12 atoms): 241 s on 60 vCPUs (Intel Xeon).", "r²SCAN+rVV10 relaxation of a free sheet in VASP, on 11×11 k-points (7 atoms): 274 s on 16 vCPUs (AMD EPYC).", "r²SCAN and HSE06 bands of a free sheet in VASP, on 18×18 k-points (7 atoms): 652 s on 16 vCPUs (AMD EPYC).", "r²SCAN bands of a free sheet with spin–orbit coupling in VASP, on 36×36 k-points (7 atoms): 865 s on 16 vCPUs (AMD EPYC).", "r²SCAN+rVV10 search for the stack's spacing in VASP, on 2×2 k-points (148 atoms): 1,927 s on 60 vCPUs (Intel Xeon).", "r²SCAN+rVV10 relaxation of the stack in VASP, on 2×2 k-points (148 atoms): 1,540 s on 60 vCPUs (Intel Xeon).", "r²SCAN+rVV10 energy and dipole of the stack in VASP, on 2×2 k-points (148 atoms): 1,037 s on 60 vCPUs (Intel Xeon).", "r²SCAN+rVV10 energy and dipole of the stack's lower sheet in VASP, on 2×2 k-points (36 atoms): 262 s on 60 vCPUs (Intel Xeon).", "r²SCAN+rVV10 energy and dipole of the stack's upper sheet in VASP, on 2×2 k-points (112 atoms): 519 s on 60 vCPUs (Intel Xeon)."]}